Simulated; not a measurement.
{"formula": "Co4Ga", "space_group": "P-1", "property": "Bader charges", "method": {"name": "r²SCAN, with Bader's analysis of the density", "program": "our DFT code", "known_error": "In our tests on over 100 crystals, our DFT code's and VASP's mean charges of an element differed by 0.01 e in the median, and by about 0.3 e at most, in perchlorates, where our DFT code's match a calculation with all the electrons."}, "notes": ["A Bader charge is not an oxidation state: in a salt it's usually smaller, and in an alloy it also counts how the atoms share the space.", "Our own script averages the atoms' charges, and gives any maximum of the density on a bond between two like atoms of a non-metal or metalloid to those atoms.", "Electrons between the atoms, as in an electride, count as an atom's unless the density has a maximum there.", "The remaining notes are on the crystal's structure and ground state.", "r²SCAN puts the magnetic metals Cr, Fe and Co too low in energy beside many of their compounds, so one that has been made can seem unstable, most of all where that element is among its competing phases.", "r²SCAN can give a metal moments that are too large, or that the real one lacks, and can choose the wrong order."], "caution": "The crystal's structure or ground state is in some doubt; see the notes after the results.", "values": {"mean_charges_e": {"Co": -0.05, "Ga": 0.19}, "mean_basin_volumes_Å3": {"Co": 11.3, "Ga": 11.8}}, "structure": {"cell": {"a": 4.39, "b": 6.689, "c": 8.681, "alpha": 101.53, "beta": 98.73, "gamma": 109.93}, "sites": [["Co", "2i", 0.0007, 0.2479, 0.3766], ["Co", "2i", 0.0036, 0.7513, 0.1249], ["Co", "2i", 0.197, 0.1444, 0.6262], ["Co", "2i", 0.1982, 0.6453, 0.8782], ["Co", "2i", 0.3956, 0.5474, 0.624], ["Co", "2i", 0.4022, 0.051, 0.3762], ["Co", "2i", 0.4025, 0.0511, 0.8743], ["Co", "2i", 0.4106, 0.5557, 0.1229], ["Ga", "2i", 0.2018, 0.6509, 0.3733], ["Ga", "2i", 0.2082, 0.1589, 0.1297]], "relaxed_in": "r²SCAN", "starting_structure": "a calculated one from the Alexandria database"}, "ground_state": {"method": "r²SCAN", "program": "our DFT code", "energy_above_hull_meV_per_atom": 52, "magnetic_order": "ferromagnetic", "kind_of_order_is_decided_in_this_method": false}, "notes_on_the_results": {"notes": ["The remaining notes are on the crystal's structure and ground state.", "The search of magnetic orders also led to another form, with space group P2_1/c and 11.43 Å³ per atom, which is 43 meV per atom lower, and which the energy above the hull doesn't count.", "The magnetic order is undecided, since the lowest states are too close to rank with confidence."]}, "run_times": {"this_property": ["Our DFT code, r²SCAN single point with Bader charges (20 atoms, 440 k-points, spin-polarised): 5.3 min on 16 vCPUs (AMD EPYC)."]}}